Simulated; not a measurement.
{"formula": "Ca6Sn2NF", "space_group": "Fm-3m", "property": "phonon spectrum", "method": {"name": "harmonic phonons by finite displacements in r²SCAN", "program": "The DFT code for the forces and phonopy 4.13 for the interpolation, with our own scripts for the force constants and sums", "known_error": "In our tests of r²SCAN on insulators without moments, the highest optical frequency at Γ, without any longitudinal shift, was typically 1.3% from the measured one (91 crystals) and the entropy at 298 K 1.2% (62), with nine in ten within about 6 and 4%, but one soft polar mode was 30% too low."}, "notes": ["The force constants are from frozen waves at 3 distinct wavevectors, on a superlattice that is at least 13 Å across.", "The LO–TO splitting is from Born charges and ε∞ found by perturbation theory with r²SCAN.", "The optical frequencies at Γ are without the shift of the longitudinal modes.", "The sums over the modes are given whether or not the crystal survives to each temperature, and leave out anharmonicity and thermal expansion.", "An instability between the calculated wavevectors could be missed, as could a weak one to a uniform strain.", "The Debye temperature is that of a Debye spectrum with the same mean frequency, and can lie far from the usual one, which rests on the sound waves.", "The dispersion's lines are in the reciprocal axes of the conventional cell, and run from Γ up to the wave that doubles the primitive cell. A point with * is interpolated, which is least sure for the lowest branches, and can make a real mode imaginary. At ζ = 0 the longitudinal modes have their shift for that direction.", "The values leave out spin–orbit coupling.", "The remaining notes are on the crystal's structure and ground state.", "With spin–orbit coupling a gap in r²SCAN is usually too narrow, so it needn't be nearer the real one than the gap without."], "caution": "The crystal's structure or ground state is in some doubt; see the notes after the results.", "values": {"has_imaginary_modes": false, "highest_frequency_cm-1": 463, "optical_frequencies_at_gamma_cm-1": [54, 54, 54, 98, 98, 98, 113, 113, 113, 142, 142, 142, 190, 190, 197, 197, 197, 209, 209, 209, 245, 245, 245, 331, 433, 433, 433], "highest_longitudinal_frequency_at_gamma_cm-1": 452, "frequencies_at_zone_boundary_cm-1": {"X": [59, 83, 83, 87, 92, 92, 106, 107, 107, 134, 134, 139, 146, 146, 157, 171, 171, 190, 190, 199, 199, 232, 232, 233, 236, 249, 307, 426, 426, 463], "L": [70, 70, 78, 78, 98, 98, 99, 105, 105, 109, 109, 119, 160, 160, 166, 176, 185, 185, 195, 195, 217, 217, 221, 221, 236, 271, 300, 427, 427, 448]}, "dispersion_cm-1": {"(ζ, 0, 0)": {"ζ = 0": [0, 0, 0, 54, 54, 54, 98, 98, 98, 113, 113, 136, 142, 142, 142, 190, 190, 197, 197, 209, 209, 209, 212, 245, 245, 254, 331, 433, 433, 452], "ζ = 1/2*": [54, 54, 54, 78, 88, 88, 94, 100, 100, 113, 113, 140, 145, 146, 146, 190, 190, 190, 199, 201, 201, 214, 222, 239, 239, 255, 318, 428, 428, 456], "ζ = 1": [59, 83, 83, 87, 92, 92, 106, 107, 107, 134, 134, 139, 146, 146, 157, 171, 171, 190, 190, 199, 199, 232, 232, 233, 236, 249, 307, 426, 426, 463]}, "(ζ, ζ, 0)": {"ζ = 0": [0, 0, 0, 54, 54, 54, 98, 98, 98, 113, 113, 136, 142, 142, 142, 190, 190, 197, 197, 209, 209, 209, 212, 245, 245, 254, 331, 433, 433, 452], "ζ = 1/2*": [64, 72, 84, 86, 95, 95, 95, 100, 104, 113, 119, 133, 133, 146, 158, 183, 190, 194, 196, 204, 210, 217, 221, 225, 232, 268, 304, 429, 434, 446], "ζ = 1": [59, 83, 83, 87, 92, 92, 106, 107, 107, 134, 134, 139, 146, 146, 157, 171, 171, 190, 190, 199, 199, 232, 232, 233, 236, 249, 307, 426, 426, 463]}, "(ζ, ζ, ζ)": {"ζ = 0": [0, 0, 0, 54, 54, 54, 98, 98, 98, 113, 113, 136, 142, 142, 142, 190, 190, 197, 197, 209, 209, 209, 212, 245, 245, 254, 331, 433, 433, 452], "ζ = 1/4*": [44, 44, 72, 73, 73, 73, 98, 98, 99, 114, 114, 134, 142, 148, 148, 193, 193, 196, 196, 200, 206, 206, 223, 238, 238, 259, 319, 430, 430, 450], "ζ = 1/2": [70, 70, 78, 78, 98, 98, 99, 105, 105, 109, 109, 119, 160, 160, 166, 176, 185, 185, 195, 195, 217, 217, 221, 221, 236, 271, 300, 427, 427, 448]}}, "density_of_states": {"bin_width_cm-1": 25, "percent_of_modes": [0, 1, 6, 17, 13, 10, 5, 14, 12, 7, 3, 1, 2, 0, 0, 0, 0, 8, 2]}, "mean_frequency_cm-1": 185, "mean_frequency_by_element_cm-1": {"Ca": 175, "Sn": 94, "N": 415, "F": 197}, "debye_temperature_of_the_mean_frequency_K": 354, "widest_gap_cm-1": 95, "branch_groups": [{"branches": 26, "range_cm-1": [0, 272], "kinetic_energy_percent": {"Ca": 65, "Sn": 23, "F": 11}}, {"branches": 1, "range_cm-1": [295, 331], "kinetic_energy_percent": {"Ca": 99}}, {"branches": 3, "range_cm-1": [426, 463], "kinetic_energy_percent": {"N": 92}}], "zero_point_energy_meV_per_atom": 34.4, "vibrational_free_energy_meV_per_atom": {"50 K": 34, "100 K": 30, "200 K": 12, "298 K": -17, "600 K": -147, "1000 K": -379}, "vibrational_entropy_J_per_K_mol_atoms": {"50 K": 3.2, "100 K": 10.9, "200 K": 23.6, "298 K": 32.5, "600 K": 49.1, "1000 K": 61.7}, "isochoric_heat_capacity_J_per_K_mol_atoms": {"50 K": 7.0, "100 K": 15.1, "200 K": 21.1, "298 K": 23.0, "600 K": 24.4, "1000 K": 24.8}, "isochoric_specific_heat_at_298_K_J_per_g_K": 0.45, "mean_on_site_force_constant_N_per_m": {"Ca": 84, "Sn": 66, "N": 147, "F": 45}, "rms_displacement_along_one_axis_at_298_K_Å": {"Ca": 0.106, "Sn": 0.092, "N": 0.083, "F": 0.111}, "rms_displacement_along_one_axis_at_0_K_Å": {"Ca": 0.054, "Sn": 0.04, "N": 0.057, "F": 0.068}}, "structure": {"cell": {"a": 9.78}, "sites": [["Ca", "24e", 0.241, 0, 0], ["Sn", "8c", 0.25, 0.25, 0.25], ["N", "4a", 0, 0, 0], ["F", "4b", 0.5, 0.5, 0.5]], "relaxed_in": "r²SCAN", "starting_structure": "a calculated one from the Materials Project"}, "ground_state": {"method": "r²SCAN", "program": "dft", "energy_above_hull_meV_per_atom": 0, "magnetic_order": "none"}, "notes_on_the_results": {"notes": ["The zone's boundary is listed only where a wave doubles the cell. The softest mode there has 100% of its kinetic energy on Ca, and moves the atoms mostly across the wavevector. Ca moves furthest.", "The remaining notes are on the crystal's structure and ground state.", "In r²SCAN, a gap as narrow as this crystal's is often half the real one, or less."]}, "run_times": {"this_property": ["r²SCAN single point (10 atoms, 6×6×6 k-mesh): 12 s on 4 vCPUs (AMD EPYC).", "r²SCAN single point, 12 runs: from 15 s (10 atoms, 6×6×6 k-mesh) to 35 s (20 atoms, 108 k-points) on 16 vCPUs (AMD EPYC), summing to 5.0 min.", "r²SCAN DFPT permittivity and Born charges with their ground state (10 atoms, 6×6×6 k-mesh, 13×13×13 k-mesh for the density and further k-points of its own for the field's response): 2.4 min on 4 vCPUs (Intel Xeon 6975P-C).", "phonopy, phonon spectrum and thermal properties from given force constants (10 atoms): 3 s on 4 vCPUs (AMD EPYC).", "phonopy, phonon density of states from given force constants (10 atoms): 2 s on 4 vCPUs (AMD EPYC).", "phonopy, phonon dispersion from given force constants (10 atoms): 2 s on 4 vCPUs (AMD EPYC).", "Together these used 90 vCPU-minutes."]}}